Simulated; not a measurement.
{"formula": "Zr11VO24", "space_group": "P1", "property": "band gap and magnetic moments under pressure", "method": {"name": "r²SCAN+U (U = 1 eV on V), from cells of slightly less and more volume with the shape and atoms relaxed, at 0 K", "program": "dft", "known_error": "In our tests of r²SCAN on nine mostly stiff crystals without moments, the gap's dE/d ln V was on average 1.0 eV from the measured one and its dE/dP 7 meV per GPa, though a soft crystal's error per GPa can be many times that, and those tests say nothing of a magnet's slopes."}, "notes": ["The remaining notes are on the crystal's structure and ground state.", "r²SCAN+U can choose the wrong magnetic order, or give one to a crystal that really has none.", "A U can give moments to a compound with one d electron that really has none, as it does the metal SrVO₃, and VO₂, whose ions really pair."], "caution": "The crystal's structure or ground state is in some doubt; see the notes after the results.", "values": {"gap_slope_with_pressure_meV_per_GPa": -12.2, "gap_slope_with_log_volume_eV": 2.44, "least_direct_gap_slope_with_log_volume_eV": null, "log_moment_slope_with_log_volume": null, "hydrostatic_bulk_modulus_GPa": 200}, "structure": {"cell": {"a": 6.835, "b": 7.241, "c": 9.508, "alpha": 93.46, "beta": 91.55, "gamma": 115.98}, "sites": [["Zr", "1a", 0, 0, 0], ["Zr", "1a", 0.018, 0.5414, 0.9569], ["Zr", "1a", 0.1313, 0.7771, 0.6467], ["Zr", "1a", 0.1634, 0.3158, 0.598], ["Zr", "1a", 0.3201, 0.6625, 0.3342], ["Zr", "1a", 0.3582, 0.2035, 0.291], ["Zr", "1a", 0.4669, 0.429, 0.975], ["Zr", "1a", 0.6535, 0.3269, 0.6701], ["Zr", "1a", 0.6869, 0.8703, 0.6254], ["Zr", "1a", 0.7953, 0.1084, 0.3061], ["Zr", "1a", 0.8327, 0.6515, 0.2664], ["V", "1a", 0.5311, 0.975, 0.9338], ["O", "1a", 0.0234, 0.4744, 0.7224], ["O", "1a", 0.0295, 0.9896, 0.2237], ["O", "1a", 0.0412, 0.0131, 0.6278], ["O", "1a", 0.065, 0.7137, 0.429], ["O", "1a", 0.0928, 0.6071, 0.1691], ["O", "1a", 0.1229, 0.3113, 0.9755], ["O", "1a", 0.1239, 0.3274, 0.3747], ["O", "1a", 0.0898, 0.8176, 0.8684], ["O", "1a", 0.3631, 0.1315, 0.0457], ["O", "1a", 0.3614, 0.6555, 0.5593], ["O", "1a", 0.3997, 0.3849, 0.7626], ["O", "1a", 0.3912, 0.7131, 0.9545], ["O", "1a", 0.4203, 0.2634, 0.5043], ["O", "1a", 0.445, 0.9673, 0.3042], ["O", "1a", 0.4578, 0.9927, 0.7202], ["O", "1a", 0.4576, 0.4971, 0.2078], ["O", "1a", 0.6901, 0.8108, 0.3881], ["O", "1a", 0.6991, 0.3216, 0.8944], ["O", "1a", 0.7341, 0.0522, 0.09], ["O", "1a", 0.7111, 0.3469, 0.2924], ["O", "1a", 0.7621, 0.9533, 0.84], ["O", "1a", 0.7719, 0.632, 0.6382], ["O", "1a", 0.7868, 0.6613, 0.0436], ["O", "1a", 0.7894, 0.1651, 0.5418]], "relaxed_in": "r²SCAN+U (U = 1 eV on V)", "starting_structure": "a calculated one from the Materials Project"}, "ground_state": {"method": "r²SCAN+U", "program": "dft", "energy_above_hull_meV_per_atom": 20, "band_gap_eV": 1.74, "magnetic_order": "ferromagnetic", "kind_of_order_is_decided_in_this_method": false}, "notes_on_the_results": {"notes": ["With 2% less and more volume (steps of 0.02 in ln V), and the shape and atoms relaxed, in the same magnetic order, the pressure changes by +4.11 and −3.88 GPa, which is a bulk modulus of 200 GPa. Each 1% of volume changes a by 0.41%, b by 0.27% and c by 0.33%, and the angles too.", "The r²SCAN+U gap changes by −48 meV when squeezed and by +50 meV when stretched, so dE/d ln V is 2.44 eV and dE/dP is −12.2 meV per GPa.", "The least direct gap is given no slope, since the cell folds the bands of a smaller one.", "The moments are too weak for a slope, at 0.036 μB per atom. From the squeezed cell to the stretched one, the integral of the spin density's size is 0.035, 0.036 and 0.036 μB per atom.", "The remaining notes are on the crystal's structure and ground state.", "The magnetic order is undecided, since the lowest states are too close to rank with confidence."]}, "run_times": {"this_property": ["r²SCAN+U relaxation in a fixed cell, 11 runs (36 atoms, 100 k-points, spin-polarised): from 4.3 min (4 steps) to 8.9 min (7 steps) on 16 vCPUs (AMD EPYC), summing to 73 min.", "r²SCAN+U single point with band energies, 3 runs (36 atoms, 100 k-points, bands at 46 k-points, spin-polarised): 2.7 to 3.2 min each on 16 vCPUs (AMD EPYC), summing to 8.7 min.", "Together these used 22 vCPU-hours."]}}